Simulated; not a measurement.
{"material": "amorphous SiO₂/largely crystalline HfO₂ with an oxide layer of Po, at 3.6×10¹⁴ cations/cm²", "family": "thinner and thicker dipole layers between amorphous silica and largely crystalline hafnia", "design": {"dopant": "Po", "codopant": null, "share": 50, "cations": 4}, "added_cations_1e14_per_cm2": {"Po": 3.63}, "method": "Learned potentials made this structure. NEP89 quenched the two films, and PET-MAD relaxed them, and then, with every mass set to 25 u, melted the middle of the stack at 5000 K, held it at 3200 K for 4.5 ps, cooled it to 1400 K in 9 ps and then to 100 K, and relaxed it. r²SCAN at 500 eV (PAW, Γ point, dipole correction) then relaxed it for up to 12 steps, towards 0.12 eV/Å. Atoms tagged 0 stayed where the potentials put them, and those tagged 2 moved as one body. The undoped stacks' and crystalline oxides' values were calculated beforehand in the DFT code, with the same PAW files. A threshold shift is the vacuum step of a blank, which is the same stack with a layer of HfO₂, less this stack's. The blank's layer has as many cations as this one. What HSE06 adds to the blank is taken from a blank with eight. No cell was tested for whether bonds still join the silica to the hafnia.", "check_against_measurements": "At this dose the method failed its check. With La, Al and Y, mean shifts from the blank were 0.165 V off, where predicting no shift gives 0.166, though the three came out in the measured order. From the stack with no layer, which wasn't the check's zero, they were 0.05 V off. The measured values were interpolated or scaled from other doses, and the other elements and quantities are unchecked at this one. No measured shift was compared for Po.", "limits": "There is no silicon channel, gate metal or fixed charge, and the layer was put at the interface by hand. The potentials have no explicit long-range electrostatics. PET-MAD's energies favour large dipoles more than r²SCAN's do, so it probably exaggerates differences between layers. The slab's free faces can set its gap. The melt's height is fixed by an assumed volume for each oxide, which the added thickness mostly repeats.", "note": "This is one small glass. Its step scatters from glass to glass by 0.6 to 1.2 V, depending on the layer, so only the mean of many is a prediction. A state's shares are as the DFT code divides it among the atoms, and another division would give other shares.", "zero_of_the_shifts": "The blank only adds HfO₂ to HfO₂, which should shift nothing, yet its vacuum step lies 0.21 ± 0.05 V from that of the stack with no layer, for an unknown cause. So the zero of these shifts is unsure by about that much, and those from the blank were mostly more negative than the measured ones.", "threshold_shift_of_all_cells_V": {"mean": -0.795, "standard_error": 0.072, "cells": 125, "mean_from_the_stack_with_no_layer": -0.567}, "r2SCAN": {"vacuum_step_hafnia_less_silica_eV": 0.268, "slab_gap_eV": 2.589, "highest_filled_state_shares": {"O": 0.96, "Si": 0.0, "Hf": 0.04, "Po": 0.0}, "lowest_empty_state_shares": {"O": 0.43, "Si": 0.02, "Hf": 0.01, "Po": 0.54}, "threshold_shift_V": -1.69, "largest_force_left_eV_per_angstrom": 0.11, "dopants": {"Po": {"effective_coordination_number": 3.76, "oxygen_bond_angstrom": 2.098, "share_of_its_oxygens_on_Si": 0.4, "share_of_its_oxygens_on_Hf": 0.6}}, "Si_O_Si_bridges": 41, "oxygens_on_one_Si": 14, "O_O_bonds": 0}, "HSE06_on_that_structure": {"vacuum_step_hafnia_less_silica_eV": 0.23, "slab_gap_eV": 3.595}, "structure_from_the_learned_potentials": {"cell_angstrom": [10.5, 10.5, 28.0], "elements": "O Si Si Si O O O Si O O O O O O O Si O O Si Si O O Si O O Si O O Si O Si O Si O Si O O O Si O O O O O Si Si O O O Si O O O O Si O O Si O O O O O Si O Si O Si Si Si O O O O Hf O O O Hf Hf O Hf O Hf Hf O O Hf O O O O Hf O O O O Hf Hf O O O Hf O O Hf O O O O Hf O Hf Hf O O Hf Hf Hf O O O O O O O O O Hf O O Hf Hf Hf Hf O O O O Hf O O O O Po O O Po O Po Po O O O O O", "tags": "000101011001010100111011011100010111100000010000100101010111101011000101121212111112222212121112122222221121222112121211212212111121221211222111111111111111", "positions_angstrom": [[7.743, 0.365, 5.543], [9.655, 6.299, 8.162], [7.18, 1.645, 6.418], [0.167, 3.075, 12.284], [1.966, 5.513, 5.745], [2.451, 3.367, 9.643], [10.245, 7.582, 7.377], [2.613, 9.61, 10.264], [2.754, 0.728, 10.457], [6.762, 8.245, 5.349], [7.498, 1.3, 7.996], [6.866, 4.31, 14.347], [8.402, 5.485, 7.511], [2.289, 6.323, 10.917], [0.429, 5.288, 8.084], [4.966, 8.062, 13.1], [3.124, 0.401, 6.77], [3.268, 7.054, 7.508], [8.803, 6.934, 11.143], [2.891, 3.477, 14.513], [8.398, 8.4, 11.634], [9.973, 4.476, 5.792], [3.778, 6.964, 10.806], [3.76, 4.334, 13.453], [5.882, 6.712, 7.336], [1.196, 6.021, 12.109], [0.569, 2.234, 10.952], [7.134, 10.063, 10.107], [1.796, 0.036, 7.64], [5.55, 1.588, 6.219], [4.544, 6.226, 8.094], [1.643, 9.127, 11.495], [3.195, 3.532, 8.186], [9.114, 6.824, 9.56], [8.88, 9.96, 17.154], [3.987, 4.973, 18.326], [1.627, 4.192, 15.203], [1.057, 1.199, 8.534], [6.973, 10.341, 8.545], [4.412, 6.795, 5.209], [4.245, 4.676, 7.712], [9.366, 8.758, 5.358], [4.045, 2.17, 8.295], [2.662, 1.864, 14.42], [7.913, 9.271, 5.938], [8.308, 4.665, 6.114], [7.144, 5.593, 5.31], [2.264, 9.379, 8.685], [1.108, 4.426, 12.407], [2.872, 6.86, 5.93], [5.365, 10.351, 8.187], [4.679, 6.247, 9.683], [7.734, 9.245, 7.587], [3.843, 8.563, 10.479], [6.051, 6.814, 5.724], [5.369, 1.45, 14.363], [7.751, 3.126, 6.088], [7.347, 9.666, 11.703], [7.571, 5.888, 11.459], [0.133, 2.146, 13.562], [10.18, 6.458, 11.808], [1.903, 3.441, 7.174], [9.123, 3.595, 12.094], [0.908, 4.65, 6.651], [6.32, 3.074, 11.984], [1.939, 8.744, 13.053], [0.64, 10.018, 6.668], [0.274, 8.526, 6.177], [4.538, 0.976, 7.337], [1.734, 1.902, 9.891], [1.712, 7.989, 5.54], [5.988, 9.035, 12.377], [8.271, 5.98, 18.043], [2.37, 5.925, 20.969], [7.387, 2.116, 18.128], [10.343, 2.43, 20.763], [3.548, 8.833, 13.534], [2.371, 9.426, 20.972], [3.888, 8.072, 15.948], [0.191, 2.387, 18.379], [5.351, 7.32, 14.493], [5.047, 5.177, 14.768], [6.247, 3.929, 19.082], [3.836, 9.424, 22.37], [6.501, 0.681, 21.268], [7.616, 2.433, 20.97], [5.088, 5.931, 20.785], [6.501, 7.679, 21.268], [3.678, 9.633, 18.55], [5.131, 0.678, 22.742], [3.484, 6.057, 15.842], [7.947, 4.181, 22.786], [5.684, 9.382, 18.348], [8.898, 3.339, 18.425], [2.448, 2.895, 17.964], [7.613, 9.431, 20.973], [8.713, 6.624, 15.203], [3.836, 2.424, 22.37], [9.093, 2.43, 22.35], [10.385, 7.68, 22.717], [7.945, 0.682, 22.785], [10.342, 5.929, 20.762], [3.835, 5.925, 22.367], [5.088, 9.43, 20.786], [5.076, 1.918, 17.572], [5.886, 5.967, 18.469], [2.688, 7.674, 22.786], [4.004, 3.549, 15.785], [2.688, 4.175, 22.785], [5.132, 7.676, 22.743], [1.256, 0.675, 21.25], [1.613, 7.117, 13.281], [1.838, 9.503, 18.24], [1.256, 4.174, 21.248], [6.479, 0.603, 19.202], [2.688, 0.674, 22.791], [4.226, 3.052, 18.891], [9.093, 5.928, 22.35], [0.769, 0.983, 15.102], [0.832, 4.526, 18.823], [10.387, 4.176, 22.718], [6.253, 5.324, 16.55], [10.384, 0.679, 22.718], [5.132, 4.178, 22.744], [0.499, 6.074, 16.811], [5.089, 2.431, 20.787], [1.142, 0.69, 19.119], [6.537, 7.733, 19.232], [2.286, 4.767, 17.011], [1.104, 9.649, 14.033], [2.371, 2.423, 20.972], [10.208, 6.253, 18.692], [1.256, 7.676, 21.248], [9.092, 9.429, 22.35], [4.067, 1.2, 15.956], [7.615, 5.93, 20.971], [7.338, 9.581, 17.128], [2.216, 0.396, 16.491], [7.946, 7.679, 22.785], [6.501, 4.18, 21.268], [10.341, 9.429, 20.763], [1.135, 7.671, 19.135], [9.651, 10.219, 15.713], [4.919, 7.505, 17.49], [8.235, 4.853, 16.171], [9.064, 0.77, 18.119], [1.978, 8.306, 16.511], [7.184, 2.113, 13.993], [7.814, 0.42, 12.535], [10.441, 7.787, 15.607], [7.606, 3.924, 10.823], [4.822, 9.861, 16.223], [0.148, 2.267, 16.46], [9.802, 8.543, 17.502], [4.582, 6.776, 12.185], [7.435, 2.384, 16.183]]}, "structure_after_r2SCAN": {"cell_angstrom": [10.5, 10.5, 28.0], "elements": "O Si Si Si O O O Si O O O O O O O Si O O Si Si O O Si O O Si O O Si O Si O Si O Si O O O Si O O O O O Si Si O O O Si O O O O Si O O Si O O O O O Si O Si O Si Si Si O O O O Hf O O O Hf Hf O Hf O Hf Hf O O Hf O O O O Hf O O O O Hf Hf O O O Hf O O Hf O O O O Hf O Hf Hf O O Hf Hf Hf O O O O O O O O O Hf O O Hf Hf Hf Hf O O O O Hf O O O O Po O O Po O Po Po O O O O O", "tags": "000101011001010100111011011100010111100000010000100101010111101011000101121212111112222212121112122222221121222112121211212212111121221211222111111111111111", "positions_angstrom": [[7.743, 0.365, 5.543], [9.655, 6.299, 8.162], [7.18, 1.645, 6.418], [0.341, 3.174, 12.344], [1.966, 5.513, 5.745], [2.46, 3.382, 9.634], [10.245, 7.582, 7.377], [2.7, 9.632, 10.246], [2.816, 0.753, 10.402], [6.762, 8.245, 5.349], [7.498, 1.3, 7.996], [7.162, 4.409, 14.415], [8.402, 5.485, 7.511], [2.484, 6.405, 10.988], [0.429, 5.288, 8.084], [5.201, 8.177, 13.094], [3.124, 0.401, 6.77], [3.268, 7.054, 7.508], [8.962, 7.039, 11.18], [3.216, 3.67, 14.604], [8.606, 8.542, 11.569], [9.973, 4.476, 5.792], [3.96, 7.048, 10.819], [4.077, 4.538, 13.548], [5.882, 6.712, 7.336], [1.371, 6.128, 12.16], [0.667, 2.272, 11.018], [7.198, 10.117, 10.096], [1.796, 0.036, 7.64], [5.55, 1.588, 6.219], [4.544, 6.226, 8.094], [1.797, 9.168, 11.527], [3.195, 3.532, 8.186], [9.134, 6.774, 9.581], [9.274, 10.146, 17.307], [4.373, 5.167, 18.434], [1.975, 4.413, 15.303], [1.057, 1.199, 8.534], [6.973, 10.341, 8.545], [4.412, 6.795, 5.209], [4.245, 4.676, 7.712], [9.366, 8.758, 5.358], [4.045, 2.17, 8.295], [2.963, 2.065, 14.511], [7.913, 9.271, 5.938], [8.308, 4.665, 6.114], [7.144, 5.593, 5.31], [2.264, 9.379, 8.685], [1.283, 4.531, 12.445], [2.872, 6.86, 5.93], [5.365, 10.351, 8.187], [4.764, 6.269, 9.666], [7.734, 9.245, 7.587], [3.972, 8.631, 10.41], [6.051, 6.814, 5.724], [5.649, 1.661, 14.485], [7.751, 3.126, 6.088], [7.549, 9.811, 11.691], [7.766, 6.011, 11.639], [0.355, 2.281, 13.649], [10.388, 6.596, 11.76], [1.903, 3.441, 7.174], [9.306, 3.713, 12.151], [0.908, 4.65, 6.651], [6.523, 3.195, 12.07], [2.153, 8.838, 13.089], [0.64, 10.018, 6.668], [0.274, 8.526, 6.177], [4.538, 0.976, 7.337], [1.755, 1.91, 9.896], [1.712, 7.989, 5.54], [6.208, 9.171, 12.391], [8.734, 6.214, 18.112], [2.84, 6.166, 21.049], [7.779, 2.321, 18.17], [10.813, 2.67, 20.843], [3.769, 8.922, 13.486], [2.841, 9.666, 21.052], [4.29, 8.262, 16.042], [0.609, 2.613, 18.471], [5.628, 7.475, 14.494], [5.41, 5.324, 14.866], [6.664, 4.151, 19.134], [4.306, 9.665, 22.45], [6.971, 0.922, 21.348], [8.086, 2.673, 21.05], [5.558, 6.171, 20.866], [6.971, 7.92, 21.348], [4.098, 9.97, 18.611], [5.601, 0.919, 22.822], [3.875, 6.252, 15.967], [8.417, 4.422, 22.866], [6.093, 9.601, 18.493], [9.301, 3.57, 18.406], [2.864, 3.077, 18.027], [8.083, 9.672, 21.053], [9.14, 6.859, 15.326], [4.306, 2.664, 22.45], [9.563, 2.67, 22.43], [10.855, 7.92, 22.797], [8.415, 0.923, 22.865], [10.812, 6.169, 20.843], [4.305, 6.165, 22.448], [5.558, 9.67, 20.866], [5.487, 2.142, 17.646], [6.235, 6.19, 18.571], [3.158, 7.914, 22.866], [4.351, 3.737, 15.866], [3.158, 4.415, 22.866], [5.602, 7.916, 22.823], [1.726, 0.915, 21.331], [1.775, 7.223, 13.342], [2.257, 9.747, 18.345], [1.726, 4.415, 21.328], [6.895, 0.842, 19.285], [3.158, 0.915, 22.871], [4.636, 3.247, 18.997], [9.563, 6.169, 22.43], [1.098, 1.167, 15.191], [1.265, 4.743, 18.918], [10.857, 4.417, 22.798], [6.663, 5.575, 16.63], [10.854, 0.92, 22.798], [5.602, 4.419, 22.824], [0.904, 6.286, 16.922], [5.559, 2.672, 20.867], [1.576, 0.929, 19.201], [6.961, 7.939, 19.308], [2.678, 4.974, 17.113], [1.378, 9.776, 14.091], [2.841, 2.664, 21.052], [10.662, 6.504, 18.806], [1.726, 7.916, 21.328], [9.562, 9.67, 22.43], [4.393, 1.391, 16.091], [8.085, 6.17, 21.051], [7.724, 9.792, 17.247], [2.54, 0.561, 16.562], [8.416, 7.92, 22.865], [6.971, 4.421, 21.349], [10.811, 9.67, 20.843], [1.62, 7.89, 19.209], [10.036, 10.368, 15.852], [5.261, 7.742, 17.632], [8.663, 5.131, 16.329], [9.47, 0.972, 18.24], [2.385, 8.515, 16.598], [7.459, 2.29, 14.108], [8.03, 0.576, 12.481], [10.855, 8.032, 15.764], [7.774, 4.087, 10.943], [5.188, 10.064, 16.26], [0.54, 2.454, 16.546], [10.207, 8.752, 17.675], [4.844, 6.912, 12.146], [7.851, 2.506, 16.221]]}, "run_times": ["melt and quench of 2 cells with the learned potential PET-MAD, 64 runs (156 atoms): 1,996 to 5,693 s each on 4 vCPUs (AMD EPYC, Intel Xeon).", "r²SCAN relaxation, 128 runs (156 atoms): 351 to 2,498 s each on 16 vCPUs (AMD EPYC, Intel Xeon).", "HSE06 single point, 4 runs (156 atoms): 860 to 1,402 s each on 16 vCPUs (AMD EPYC, Intel Xeon)."]}